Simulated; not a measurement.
{"formula": "KAuZrTe3", "space_group": "P2_1/m", "property": "band gap", "method": {"name": "HSE06, without phonons or spin–orbit coupling, but for the values that name the coupling", "program": "dft", "known_error": "In our tests on 27 semiconductors to which it gave under 1 eV, HSE06 missed the measured gap by 0.2 eV on average."}, "notes": ["HSE06's band edges were sought on its k-mesh, at points where the ground state's bands lie at or near their edges, and where its own levels pointed to a narrower gap. So a place that symmetry doesn't fix is usually taken from those bands, and is only rough.", "The change that spin–orbit coupling makes to the gap is from HSE06 made self-consistent with it.", "In our tests on 16 gaps under 4 eV, HSE06 with the coupling was 0.2 eV narrower than measured on average, and it can be 1 eV narrower in an ionic crystal.", "Coordinates of k are in the reciprocal axes of the conventional cell."], "caution": "Some of these results are doubtful; see the notes after them.", "structure": {"cell": {"a": 8.635, "b": 4.175, "c": 10.71, "beta": 110.66}, "sites": [["K", "2e", 0.2402, 0.25, 0.2092], ["Au", "2e", 0.4159, 0.25, 0.8918], ["Zr", "2e", 0.7981, 0.25, 0.3262], ["Te", "2e", 0.4212, 0.25, 0.64], ["Te", "2e", 0.7713, 0.25, 0.0545], ["Te", "2e", 0.9441, 0.25, 0.626]], "relaxed_in": "r²SCAN+rVV10", "starting_structure": "a calculated one from the Alexandria database"}, "values": {"band_gap_eV": 0.41, "gap_type": "indirect", "valence_top_at": "Γ", "conduction_bottom_at": "zone-boundary point k = (0, 0, 0.5)", "least_direct_gap_eV": 0.53, "least_direct_gap_at": "near k = (0.01, 0, −0.17)", "band_gap_with_spin_orbit_eV": 0.29, "least_direct_gap_with_spin_orbit_eV": 0.44}, "ground_state": {"method": "r²SCAN+rVV10", "program": "dft", "energy_above_hull_meV_per_atom": 0, "band_gap_eV": 0.1, "band_gap_with_spin_orbit_eV": 0.0, "magnetic_order": "none"}, "notes_on_the_results": {"notes": ["In so narrow a gap the coupling may have inverted the bands, which this calculation doesn't check."]}, "run_times": {"this_property": ["HSE06 single point with band energies, 7 runs (12 atoms): from 20 s (30 k-points, bands at 9 k-points) to 62 s (50 k-points, bands at 9 k-points) on 16 vCPUs, summing to 3.8 min.", "HSE06+SOC single point with band energies, 3 runs (12 atoms, 30 k-points): from 6.5 min (bands at 2 k-points) to 12 min (bands at 9 k-points) on 16 vCPUs (Intel Xeon), summing to 30 min.", "Together these used 9.0 vCPU-hours."]}}